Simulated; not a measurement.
{"formula": "CaCu3Co4O12", "space_group": "Im-3", "property": "phonon-limited electrical resistivity", "method": {"name": "An attempt at harmonic phonons and their coupling to each spin's electrons by linear response in PBEsol, without spin–orbit coupling, and then at the Boltzmann equation with the spins held as they came out, whose result our own script scales to the converged plasma energies", "program": "dft"}, "notes": ["Magnons and disorder of the spins are left out. They add to the resistivity and mix the two spins' currents, the more so the nearer the ordering temperature is, which isn't calculated here.", "These numbers are for spins that are held in order, which can itself make directions differ. If the real crystal orders only below 300 K, or not at all, then at 300 K its current isn't polarised, and any disordered moments may scatter more than the phonons do.", "It's in PBEsol since we don't run r²SCAN's linear response on magnets.", "The remaining notes are on the crystal's structure and ground state.", "r²SCAN binds monovalent Cu in oxides too weakly against divalent Cu and the metal, by about 0.1 eV for each Cu atom in our test against measurement. So it makes Cu₂O unstable against CuO and Cu, though the real one is stable.", "Without a U, r²SCAN can turn an insulating oxide or halide with moments into a metal.", "r²SCAN can give a metal moments that are too large, or that the real one lacks, and can choose the wrong order."], "caution": "Some of these results are doubtful; see the notes after them.", "values": {"resistivity_300K_microohm_cm": null}, "structure": {"cell": {"a": 7.062}, "sites": [["Ca", "2a", 0, 0, 0], ["Cu", "6b", 0, 0.5, 0.5], ["Co", "8c", 0.25, 0.25, 0.25], ["O", "24g", 0, 0.1767, 0.3082]], "relaxed_in": "r²SCAN", "starting_structure": "a calculated one from the Materials Project"}, "ground_state": {"method": "r²SCAN", "program": "dft", "energy_above_hull_meV_per_atom": 12, "magnetic_order": "ferromagnetic", "kind_of_order_is_decided_in_this_method": false}, "notes_on_the_results": {"notes": ["No value is given. Its moments change by 73% with the smearing and k-points of the linear response, so they are too fragile for it.", "The run's numbers follow all the same. They may be far off.", "The DFT code relaxed the crystal again in PBEsol, starting from the ground state's magnetic order, where its volume is 0.4% smaller. The moments within its atoms' spheres are 20% above the ground state's, and its net moment is 1.24 μB per formula unit, against the ground state's 1.00. Linear response gave its harmonic phonons and their coupling to each spin's electrons, on a mesh that stands for a supercell 12 Å wide.", "With the spins held as they came out, the Boltzmann equation gives a perfect crystal 162 μΩ cm from phonons at 300 K. The mean free path, weighted by the current, is 2.07 nm. That is so short that a real crystal's resistivity would begin to saturate.", "Carriers, in PBEsol: those of the majority spin have a plasma energy of 1.53 eV and 0.21 states per eV per atom, with λ = 0.51 and λ_tr = 0.50. Those of the minority have a plasma energy of 1.45 eV and 0.81 states per eV per atom, with λ = 1.38 and λ_tr = 1.38. λ_tr counts each collision by how much it turns the current.", "By Ziman's formula, each spin's conductivity goes as its plasma energy squared over λ_tr. If only phonons scatter, and no collision flips a spin, the current's spin polarisation is then +52%.", "By Drude's formula, the resistivity is scaled from the plasma energies on the Fermi surface's mesh to the converged ones. On half as many points along each axis of that mesh, it differs by 2%. For any spin that carries much of the current, the full mesh's density of states is within 3% of the converged one. The phonons' own mesh wasn't refined.", "The remaining notes are on the crystal's structure and ground state.", "The magnetic order is undecided, since a rougher run with opposed spins, which are slight within the atomic spheres, ended near or below parallel spins and wasn't followed up.", "The Co ions lie on a symmetry axis and, by a rough count from the net moment, may have their d level partly filled, and no run started from a Jahn–Teller distortion that alternates from ion to ion. So r²SCAN could have missed a gap that needs such a distortion, or an order of the orbitals or charges."], "on_the_method": {"known_error": "It leaves out magnons and disorder of the spins, and in our tests it gave 0.24 to 0.79 times the measured resistivities of seven magnets that are ordered at 300 K, and Fe's current a polarisation of 21%, against 77% measured in a film (arXiv:2412.20531). Those runs had passed the checks that this one failed."}}, "run_times": {"this_property": ["PBEsol single point, 2 runs (20 atoms, spin-polarised): 13 s (4×4×4 k-mesh) and 30 s (8×8×8 k-mesh) on 4 vCPUs (Intel Xeon).", "PBEsol relaxation (20 atoms, 6×6×6 k-mesh, spin-polarised, 6 steps): 12 s on 16 vCPUs (Intel Xeon).", "PBEsol DFPT electron–phonon coupling with its ground state and Boltzmann resistivity (20 atoms, 6×6×6 k-mesh, 2×2×2 q-mesh, 14×14×14 fine k- and q-mesh, spin-polarised): 60 min on 60 vCPUs (Intel Xeon).", "Together these used 60 vCPU-hours."]}}